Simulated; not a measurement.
{"material": "amorphous SiO₂/largely crystalline HfO₂ with an oxide layer of Pm, at 10.9×10¹⁴ cations/cm²", "family": "thinner and thicker dipole layers between amorphous silica and largely crystalline hafnia", "design": {"dopant": "Pm", "codopant": null, "share": 50, "cations": 12}, "added_cations_1e14_per_cm2": {"Pm": 10.88}, "method": "Learned potentials made this structure. NEP89 quenched the two films, and PET-MAD relaxed them, and then, with every mass set to 25 u, melted the middle of the stack at 5000 K, held it at 3200 K for 4.5 ps, cooled it to 1400 K in 9 ps and then to 100 K, and relaxed it. r²SCAN in our DFT code at 500 eV (PAW, Γ point, dipole correction) then relaxed it for up to 12 steps, towards 0.12 eV/Å. Atoms tagged 0 stayed where the potentials put them, and those tagged 2 moved as one body. The undoped stacks' and crystalline oxides' values were calculated beforehand in our DFT code, with the same PAW files. A threshold shift is the vacuum step of a blank, which is the same stack with a layer of HfO₂, less this stack's. The learned potential is poor for open 4f shells, so it melted La in place of Pm, and only the DFT relaxation tells the two apart. There Pm is trivalent, with its 4f electrons held in the core, so their levels are left out of the gap. The blank's layer has as many cations as this one. What HSE06 adds to the blank is taken from a blank with eight. No cell was tested for whether bonds still join the silica to the hafnia.", "check_against_measurements": "At this dose the method failed its check. With La, Al and Y, mean shifts from the blank were 0.37 V off, where predicting no shift gives 0.29, though the three came out in the measured order. From the stack with no layer, which wasn't the check's zero, they were 0.20 V off. The measured values were interpolated or scaled from other doses, and the other elements and quantities are unchecked at this one. No measured shift was compared for Pm.", "limits": "There is no silicon channel, gate metal or fixed charge, and the layer was put at the interface by hand. The potentials have no explicit long-range electrostatics. PET-MAD's energies favour large dipoles more than r²SCAN's do, so it probably exaggerates differences between layers. The slab's free faces can set its gap. The melt's height is fixed by an assumed volume for each oxide, which the added thickness mostly repeats.", "note": "This is one small glass. Its step scatters from glass to glass by 0.6 to 1.2 V, depending on the layer, so only the mean of many is a prediction. A state's shares are as our DFT code divides it among the atoms, and another division would give other shares.", "caution": "Some of these results are doubtful; see the notes after them.", "zero_of_the_shifts": "The blank only adds HfO₂ to HfO₂, which should shift nothing, yet its vacuum step lies 0.41 ± 0.05 V from that of the stack with no layer, for an unknown cause. So the zero of these shifts is unsure by about that much, and those from the blank were mostly more negative than the measured ones.", "threshold_shift_of_all_cells_V": {"mean": -0.833, "standard_error": 0.078, "cells": 128, "mean_from_the_stack_with_no_layer": -0.423}, "r2SCAN": {"vacuum_step_hafnia_less_silica_eV": -0.551, "slab_gap_eV": 3.871, "highest_filled_state_shares": {"O": 0.94, "Si": 0.01, "Hf": 0.01, "Pm": 0.03}, "lowest_empty_state_shares": {"O": 0.58, "Si": 0.12, "Hf": 0.01, "Pm": 0.29}, "threshold_shift_V": -0.788, "largest_force_left_eV_per_angstrom": 0.102, "dopants": {"Pm": {"effective_coordination_number": 5.26, "oxygen_bond_angstrom": 2.363, "share_of_its_oxygens_on_Si": 0.59, "share_of_its_oxygens_on_Hf": 0.43}}, "Si_O_Si_bridges": 35, "oxygens_on_one_Si": 26, "O_O_bonds": 0}, "structure_from_the_learned_potentials": {"cell_angstrom": [10.5, 10.5, 31.0], "elements": "O O O O O O O O O O Si O O Si O Si O Si Si Si O O Si O Si Si O O O O O O O O O Si Si Si Si O O O O Si Si Si Si O O O O O O Si O Si Si Si O Si Si O O O Si O O O O O O O Hf O O Hf O O O Hf Hf O Hf O Hf Hf Hf Hf O Hf O O Hf O O O Hf Hf Hf O O O O O O O O O O O O Hf Hf O Hf Hf O O O Hf O O Hf O O O O O Hf O O O O O O Hf O O Hf O O O O Hf Pm Pm O Pm O O O O Pm Pm O Pm Pm Pm O O O O O Pm O O O Pm O O O O Pm Pm", "tags": "000000101001100110010111001110000001011111110011010100101011101010111111111211222211112211212122112222211112221211221211111121212122122122112222111111111111111111111111111111", "positions_angstrom": [[5.554, 1.892, 6.288], [6.562, 4.452, 5.779], [10.26, 9.547, 7.725], [0.335, 1.472, 8.844], [4.855, 10.169, 7.652], [3.696, 0.195, 5.311], [0.587, 6.103, 10.592], [0.95, 10.071, 5.398], [4.496, 9.761, 12.132], [6.982, 8.707, 7.753], [5.445, 3.518, 6.582], [3.716, 0.034, 14.503], [5.37, 1.325, 10.701], [2.313, 3.588, 6.215], [0.058, 5.784, 7.991], [4.246, 6.396, 9.591], [1.79, 4.791, 12.479], [0.138, 5.9, 6.376], [1.889, 1.726, 8.447], [6.474, 6.426, 13.927], [4.656, 7.613, 8.557], [2.792, 5.874, 8.83], [3.628, 0.178, 18.584], [7.827, 3.887, 9.947], [2.177, 0.62, 5.772], [10.296, 10.442, 9.054], [8.812, 2.373, 13.911], [0.155, 0.876, 19.403], [10.106, 0.582, 12.568], [8.821, 9.131, 5.694], [3.919, 3.954, 6.124], [5.776, 3.847, 8.172], [0.394, 7.495, 6.026], [2.238, 0.575, 7.38], [6.264, 9.827, 5.512], [5.741, 10.363, 11.296], [7.304, 8.705, 6.14], [3.885, 2.056, 10.767], [1.239, 5.466, 9.138], [9.862, 7.775, 16.279], [8.893, 0.002, 9.847], [6.523, 9.222, 15.862], [3.734, 6.681, 11.089], [0.7, 4.519, 11.316], [7.601, 5.665, 6.222], [6.919, 4.729, 8.976], [0.516, 9.912, 11.871], [7.307, 7.318, 12.865], [7.612, 5.646, 7.844], [5.771, 5.702, 9.786], [9.173, 5.46, 5.775], [1.962, 9.801, 12.64], [2.057, 3.175, 7.763], [10.387, 9.056, 6.182], [0.837, 9.934, 10.268], [5.102, 0.3, 6.168], [9.65, 1.028, 14.173], [5.566, 8.991, 8.518], [10.012, 3.686, 11.911], [3.367, 0.107, 12.964], [7.468, 0.024, 15.968], [7.103, 7.134, 5.685], [3.448, 3.473, 14.372], [1.957, 2.213, 5.349], [0.279, 6.484, 15.853], [1.336, 4.87, 5.865], [5.976, 9.316, 10.049], [1.177, 3.97, 9.849], [4.084, 3.601, 10.73], [1.359, 6.761, 14.629], [2.911, 1.456, 9.648], [7.151, 10.412, 12.03], [5.014, 4.928, 18.517], [3.567, 9.151, 19.15], [6.726, 1.477, 15.963], [1.413, 7.248, 24.156], [7.879, 4.617, 21.348], [6.522, 3.411, 19.434], [8.412, 5.882, 25.632], [10.163, 4.583, 25.261], [4.915, 1.999, 24.159], [4.915, 5.879, 25.628], [10.01, 4.975, 21.642], [8.375, 5.449, 17.459], [9.998, 1.334, 21.201], [8.372, 4.469, 19.151], [6.661, 9.832, 25.258], [6.665, 4.586, 25.259], [6.793, 8.366, 20.649], [6.672, 6.42, 21.383], [6.661, 8.359, 23.866], [4.758, 7.12, 22.054], [1.412, 1.997, 24.16], [4.267, 6.481, 17.438], [1.411, 8.688, 25.681], [8.411, 0.63, 25.636], [2.334, 7.284, 18.118], [6.812, 1.718, 18.172], [10.161, 9.833, 25.259], [3.164, 3.109, 23.875], [10.163, 3.109, 23.873], [8.41, 8.689, 25.678], [4.916, 3.439, 25.685], [6.722, 1.043, 20.159], [4.664, 9.911, 21.64], [3.468, 4.24, 19.528], [1.458, 4.51, 21.477], [4.909, 0.63, 25.631], [10.163, 8.359, 23.869], [3.163, 8.36, 23.869], [1.935, 9.781, 21.388], [8.412, 7.247, 24.154], [3.144, 0.897, 21.632], [1.707, 7.192, 22.018], [4.912, 7.248, 24.154], [3.164, 4.583, 25.261], [8.551, 6.98, 22.099], [1.413, 5.878, 25.629], [5.047, 0.564, 17.884], [6.502, 3.007, 21.41], [8.239, 2.071, 22.094], [3.332, 1.342, 19.705], [3.364, 8.419, 21.149], [1.346, 1.836, 22.0], [8.414, 3.44, 25.686], [9.842, 3.296, 20.334], [10.16, 5.83, 23.673], [9.785, 5.918, 19.96], [8.413, 1.996, 24.161], [8.45, 2.869, 17.826], [1.412, 3.437, 25.689], [3.155, 0.581, 23.674], [5.243, 4.7, 21.489], [3.163, 5.832, 23.675], [10.158, 0.581, 23.676], [3.24, 5.359, 21.457], [4.912, 8.687, 25.682], [6.66, 0.581, 23.675], [6.801, 10.097, 21.511], [0.768, 8.374, 18.847], [1.41, 0.629, 25.633], [6.664, 5.831, 23.671], [6.665, 3.11, 23.872], [3.161, 9.834, 25.259], [8.171, 8.408, 11.216], [1.898, 7.213, 12.526], [6.873, 6.518, 15.5], [1.527, 2.958, 18.917], [2.01, 3.152, 16.761], [2.406, 8.543, 16.62], [0.477, 1.207, 15.05], [6.598, 4.818, 13.597], [7.78, 7.587, 17.363], [3.993, 2.013, 16.013], [3.194, 6.727, 19.97], [4.368, 4.64, 12.692], [0.425, 10.036, 17.222], [10.321, 8.325, 20.941], [2.5, 0.582, 17.487], [4.85, 6.811, 13.83], [8.095, 10.476, 17.502], [6.639, 5.981, 19.339], [8.705, 10.396, 14.883], [1.144, 3.612, 14.7], [8.881, 10.1, 21.392], [4.861, 2.035, 22.093], [1.162, 5.992, 17.16], [7.826, 4.044, 15.627], [3.269, 1.555, 12.228], [10.318, 8.491, 12.162], [9.948, 5.17, 15.285], [5.544, 3.53, 17.17], [4.406, 8.259, 15.624], [8.407, 2.172, 11.319]]}, "structure_after_r2SCAN": {"cell_angstrom": [10.5, 10.5, 31.0], "elements": "O O O O O O O O O O Si O O Si O Si O Si Si Si O O Si O Si Si O O O O O O O O O Si Si Si Si O O O O Si Si Si Si O O O O O O Si O Si Si Si O Si Si O O O Si O O O O O O O Hf O O Hf O O O Hf Hf O Hf O Hf Hf Hf Hf O Hf O O Hf O O O Hf Hf Hf O O O O O O O O O O O O Hf Hf O Hf Hf O O O Hf O O Hf O O O O O Hf O O O O O O Hf O O Hf O O O O Hf Pm Pm O Pm O O O O Pm Pm O Pm Pm Pm O O O O O Pm O O O Pm O O O O Pm Pm", "tags": "000000101001100110010111001110000001011111110011010100101011101010111111111211222211112211212122112222211112221211221211111121212122122122112222111111111111111111111111111111", "positions_angstrom": [[5.554, 1.892, 6.288], [6.562, 4.452, 5.779], [10.26, 9.547, 7.725], [0.335, 1.472, 8.844], [4.855, 10.169, 7.652], [3.696, 0.195, 5.311], [0.618, 6.145, 10.56], [0.95, 10.071, 5.398], [4.539, 9.817, 12.083], [6.982, 8.707, 7.753], [5.445, 3.518, 6.582], [3.822, 0.149, 14.442], [5.353, 1.404, 10.652], [2.313, 3.588, 6.215], [0.058, 5.784, 7.991], [4.247, 6.392, 9.581], [1.824, 4.894, 12.46], [0.138, 5.9, 6.376], [1.889, 1.726, 8.447], [6.509, 6.49, 13.818], [4.656, 7.613, 8.557], [2.802, 5.888, 8.799], [3.813, 0.363, 18.252], [7.83, 3.882, 9.933], [2.177, 0.62, 5.772], [10.296, 10.442, 9.054], [8.71, 2.432, 13.681], [0.462, 1.068, 19.025], [10.227, 0.723, 12.442], [8.821, 9.131, 5.694], [3.919, 3.954, 6.124], [5.776, 3.847, 8.172], [0.394, 7.495, 6.026], [2.238, 0.575, 7.38], [6.264, 9.827, 5.512], [5.756, 10.459, 11.24], [7.304, 8.705, 6.14], [3.87, 2.132, 10.766], [1.254, 5.48, 9.124], [9.982, 7.904, 16.056], [8.911, 0.051, 9.856], [6.671, 9.257, 15.668], [3.722, 6.717, 11.07], [0.738, 4.56, 11.312], [7.601, 5.665, 6.222], [6.919, 4.729, 8.976], [0.582, 9.979, 11.821], [7.329, 7.374, 12.757], [7.612, 5.646, 7.844], [5.758, 5.691, 9.776], [9.173, 5.46, 5.775], [2.013, 9.783, 12.613], [2.057, 3.175, 7.763], [10.387, 9.056, 6.182], [0.888, 9.931, 10.215], [5.102, 0.3, 6.168], [9.695, 1.205, 14.01], [5.566, 8.991, 8.518], [10.042, 3.728, 11.867], [3.402, 0.146, 12.916], [7.614, 0.07, 15.731], [7.103, 7.134, 5.685], [3.575, 3.529, 14.16], [1.957, 2.213, 5.349], [0.384, 6.606, 15.61], [1.336, 4.87, 5.865], [6.017, 9.374, 10.028], [1.213, 4.0, 9.848], [4.063, 3.676, 10.756], [1.485, 6.927, 14.429], [2.932, 1.504, 9.626], [7.167, 10.572, 11.981], [5.262, 5.117, 18.097], [3.778, 9.346, 18.828], [6.862, 1.514, 15.692], [1.704, 7.423, 23.784], [8.175, 4.795, 20.958], [6.778, 3.587, 19.071], [8.703, 6.057, 25.26], [10.454, 4.758, 24.889], [5.206, 2.174, 23.787], [5.206, 6.054, 25.256], [10.323, 5.143, 21.265], [8.646, 5.605, 17.152], [10.291, 1.481, 20.827], [8.66, 4.6, 18.785], [6.952, 10.007, 24.886], [6.956, 4.761, 24.887], [7.075, 8.539, 20.253], [6.953, 6.594, 21.002], [6.952, 8.534, 23.494], [5.037, 7.294, 21.676], [1.703, 2.172, 23.788], [4.41, 6.678, 17.101], [1.702, 8.863, 25.309], [8.701, 0.805, 25.264], [2.446, 7.4, 17.827], [7.048, 1.86, 17.835], [10.451, 10.008, 24.887], [3.454, 3.284, 23.503], [10.454, 3.284, 23.501], [8.7, 8.864, 25.306], [5.207, 3.614, 25.314], [7.009, 1.207, 19.815], [4.939, 10.07, 21.269], [3.788, 4.41, 19.194], [1.77, 4.659, 21.058], [5.2, 0.805, 25.259], [10.454, 8.534, 23.497], [3.453, 8.535, 23.497], [2.181, 9.94, 21.068], [8.703, 7.422, 23.782], [3.427, 1.043, 21.28], [1.934, 7.353, 21.668], [5.202, 7.422, 23.782], [3.455, 4.758, 24.889], [8.828, 7.187, 21.728], [1.704, 6.053, 25.257], [5.241, 0.785, 17.611], [6.786, 3.182, 21.046], [8.552, 2.256, 21.714], [3.5, 1.542, 19.36], [3.61, 8.586, 20.797], [1.636, 2.013, 21.624], [8.704, 3.615, 25.314], [10.166, 3.468, 19.935], [10.451, 6.005, 23.302], [10.082, 6.121, 19.631], [8.704, 2.172, 23.789], [8.659, 3.02, 17.431], [1.703, 3.612, 25.317], [3.446, 0.756, 23.302], [5.554, 4.875, 21.158], [3.454, 6.007, 23.303], [10.449, 0.756, 23.304], [3.553, 5.513, 21.088], [5.203, 8.862, 25.31], [6.951, 0.756, 23.303], [7.092, 10.249, 21.14], [0.95, 8.545, 18.609], [1.7, 0.804, 25.261], [6.955, 6.006, 23.299], [6.956, 3.285, 23.5], [3.452, 10.01, 24.887], [8.194, 8.642, 11.29], [1.822, 7.274, 12.336], [7.026, 6.539, 15.355], [1.844, 3.135, 18.741], [2.343, 3.332, 16.614], [2.498, 8.685, 16.376], [0.48, 1.525, 14.912], [6.57, 4.886, 13.457], [7.957, 7.711, 17.086], [4.206, 2.165, 15.792], [3.427, 6.899, 19.634], [4.38, 4.833, 12.608], [0.667, 10.179, 17.022], [10.587, 8.457, 20.678], [2.713, 0.721, 17.126], [4.903, 6.917, 13.78], [8.289, 10.553, 17.242], [6.852, 6.178, 18.954], [8.849, 10.457, 14.641], [1.365, 3.739, 14.664], [9.187, 10.251, 21.013], [5.14, 2.204, 21.719], [1.275, 6.095, 16.912], [7.994, 4.219, 15.362], [3.21, 1.567, 12.172], [10.32, 8.589, 12.107], [10.114, 5.264, 15.002], [5.79, 3.712, 16.765], [4.526, 8.409, 15.446], [8.486, 2.222, 11.278]]}, "notes_on_the_results": {"known_limit": "Where our DFT code holds a lanthanide's 4f shell in the core, it uses pslibrary's PAW files with an added f projector. That projector was set by agreement with VASP, so a repeat in VASP isn't wholly independent. "}, "run_times": ["melt and quench of 2 cells with the learned potential PET-MAD, 64 runs (174 atoms): 4,081 to 6,000 s each on 4 vCPUs (AMD EPYC).", "r²SCAN relaxation in our DFT code, 128 runs (174 atoms): 169 to 997 s each on 16 vCPUs (AMD EPYC, Intel Xeon).", "HSE06 single point in our DFT code, 4 runs (174 atoms): 548 to 1,548 s each on 16 vCPUs (AMD EPYC, Intel Xeon)."]}